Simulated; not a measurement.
{"formula": "Mg4GaSi3", "space_group": "Pmm2", "property": "electric field gradients and quadrupole couplings", "method": {"name": "r²SCAN", "program": "dft", "known_error": "In our tests on 74 crystals, 83 quadrupole couplings of various elements lay typically 10% from the measured ones, and within 25% four times in five, though small ones can be far off."}, "notes": ["The gradients are for atoms at rest. Vzz is the tensor's principal value of largest size. A coupling is the size of eQVzz/h, for the isotope's tabulated quadrupole moment Q (Stone, IAEA, INDC(NDS)-0833, 2021). A site's number counts its element's sites in the structure's order."], "caution": "Some of these results are doubtful; see the notes after them.", "structure": {"cell": {"a": 3.797, "b": 4.123, "c": 9.656}, "sites": [["Mg", "1a", 0, 0, 0], ["Mg", "1b", 0, 0.5, 0.5015], ["Mg", "1c", 0.5, 0, 0.2834], ["Mg", "1d", 0.5, 0.5, 0.7795], ["Ga", "1a", 0, 0, 0.7202], ["Si", "1b", 0, 0.5, 0.219], ["Si", "1c", 0.5, 0, 0.5607], ["Si", "1d", 0.5, 0.5, 0.0639]], "relaxed_in": "r²SCAN", "starting_structure": "a guess, made by putting other elements into another crystal's structure, and relaxing or resizing it with learned potentials"}, "values": {"sites": {"Mg1": {"Vzz_1e21_V_per_m2": -0.68, "asymmetry": 0.45, "isotope": "25Mg", "quadrupole_coupling_size_MHz": 3.27, "highest_NQR_line_MHz": 0.947}, "Mg2": {"Vzz_1e21_V_per_m2": 0.26, "asymmetry": 0.81, "isotope": "25Mg", "quadrupole_coupling_size_MHz": 1.25, "highest_NQR_line_MHz": 0.342}, "Mg3": {"Vzz_1e21_V_per_m2": -0.72, "asymmetry": 0.4, "isotope": "25Mg", "quadrupole_coupling_size_MHz": 3.48, "highest_NQR_line_MHz": 1.01}, "Mg4": {"Vzz_1e21_V_per_m2": 0.39, "asymmetry": 0.11, "isotope": "25Mg", "quadrupole_coupling_size_MHz": 1.86, "highest_NQR_line_MHz": 0.557}, "Ga": {"Vzz_1e21_V_per_m2": 3.45, "asymmetry": 0.55, "Vzz_axis": "along b", "isotope": "69Ga", "quadrupole_coupling_size_MHz": 14.3, "highest_NQR_line_MHz": 7.47}, "Si1": {"Vzz_1e21_V_per_m2": 1.84, "asymmetry": 0.34}, "Si2": {"Vzz_1e21_V_per_m2": 0.2, "asymmetry": 0.63}, "Si3": {"Vzz_1e21_V_per_m2": 1.88, "asymmetry": 0.37}}}, "ground_state": {"method": "r²SCAN", "program": "dft", "energy_above_hull_meV_per_atom": 109, "magnetic_order": "none"}, "notes_on_the_results": {"notes": ["By Löwdin's projections, Ga's p orbital along the axis of Vzz holds 1.17 electrons, and the two across it 0.98 each on average. These counts move charge from anions to cations, so they compare only between sites with like neighbours, and to about 0.03 electron. In our tests an imbalance of under 0.2 electron followed the gradient poorly.", "At Mg1, Mg2, Mg3, Mg4, Si1, Si2 and Si3, a coarser mesh of k-points may change the gradient by up to a quarter, or by 0.04 × 10²¹ V/m² where it is small.", "Where the asymmetry is near 1, Vzz's sign and axis say little."]}, "run_times": {"this_property": ["r²SCAN single point with electric field gradients, 2 runs (8 atoms): 23 s (1,248 k-points) and 31 s (2,520 k-points) on 16 vCPUs (Intel Xeon).", "r²SCAN single point (8 atoms, 616 k-points): 51 s on 4 vCPUs (Intel Xeon).", "Together these used 18 vCPU-minutes."]}}